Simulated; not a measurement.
{"formula": "NiWO4", "space_group": "P2/c", "property": "the paramagnet's gap, local moments and mass enhancement, from its d electrons' repulsion", "method": {"name": "DFT+DMFT, starting from the crystal as relaxed in r²SCAN+U (U = 2.4 eV on Ni and 3 eV on W)", "program": "w2dynamics 1.1.5; Quantum ESPRESSO 7.5; TRIQS 4.0.2", "settings": {"double_counting": "following", "bands": "pbesol", "kelvin": 600, "anion_u": true}, "run_in": "PBEsol+DMFT at 600 K", "by_quantity": ["band gap: PBEsol+DMFT at 600 K, paramagnetic"], "in_general": "Dynamical mean-field theory solves open d shells' density–density repulsion by quantum Monte Carlo, without magnetic order, spin–orbit coupling or correlations between atoms. It starts from DFT, with a fixed U lowering anions' p levels. U is from linear response (±0.5 eV), and J 70% of the atom's. Gaps are mostly within 1 eV of measurement (Fe₂O₃'s is nearly doubled), γ within about threefold. Some Mott insulators stay metallic. This calculation starts from PBEsol's bands. In our tests its gaps on r²SCAN's and PBEsol's bands differed by up to about 0.8 eV, either way. On r²SCAN's its γ was lower in 9 of 10 metals, typically by 15%, and so further below measurement in 8. On r²SCAN's bands over a third of the high-spin oxides of Mn, Fe and Co didn't settle, and so got no values. On PBEsol's, the fluoride MnF₂'s gap is 2 to 4 eV too narrow. Quantum ESPRESSO gives the bands and U. TRIQS gives the orbitals and lattice sums, and w2dynamics the Monte Carlo, which TRIQS repeats. Our own scripts run the loop, fit the self-energy, and derive gaps, masses and γ.", "caveats": ["A broad band may give none, though it holds many states. The gap is found from a self-energy that is continued from imaginary frequencies, so gaps that differ by under about 0.4 eV may differ only by noise.", "Hund's coupling, the double counting and the use of a U on anions were chosen here to suit measured gaps, masses and heat capacities, perhaps including this crystal's."]}, "structure": {"cell": {"a": 4.611, "b": 5.674, "c": 4.918, "beta": 89.97}, "sites": [["Ni", "2e", 0, 0.1581, 0.25], ["W", "2f", 0.5, 0.6799, 0.25], ["O", "4g", 0.2421, 0.1227, 0.5967], ["O", "4g", 0.2809, 0.392, 0.068]], "relaxed_in": "r²SCAN+U (U = 2.4 eV on Ni and 3 eV on W)", "starting_structure": "a measured one from the Crystallography Open Database"}, "values": {"paramagnet's_state_by_DMFT_(insulator_semimetal_bad_metal_damped_metal_or_Fermi_liquid)": "insulator", "paramagnet's_gap_by_DMFT_in_eV": 3.2, "magnetic_ions'_share_of_the_states_at_the_poorer_edge_of_the_gap_by_DMFT_taken_as_0_if_there_is_no_gap_or_a_wide_band_sets_it_in_%": 12, "mass_enhancement_by_DMFT": null, "electronic_heat_capacity_coefficient_γ_by_DMFT_per_formula_unit_in_mJ/(mol_K²)": null, "paramagnet's_largest_lasting_local_moment_along_one_axis_by_DMFT_in_μB": 1.8, "largest_instantaneous_local_moment_along_one_axis_by_DMFT_in_μB": 1.89}, "notes_on_the_results": {"notes": ["DFT+DMFT of the paramagnet at 600 K, by w2dynamics and TRIQS on Quantum ESPRESSO's PBEsol bands without spin. The p levels are lowered by a fixed U, from linear response in other compounds: 8 eV on O. The d shells have U from linear response and J at 70% of the free atom's: 9.1 and 0.93 eV for Ni. The 5d shells of W were left as bands.", "The paramagnet is an insulator, with a gap of 3.2 eV, where the bands have none. In their nearest 0.5 eV, the main bodies of states are 55% Ni d on the filled side and 12% Ni d on the empty one.", "Ni's d shell holds 8.09 electrons with its share of the bonds (8.26 in the bands), and that number fluctuates by ±0.37. Electrons in each orbital, lowest level first (x lies along a, and z at right angles to a and b): t₂g 1.99; t₂g 1.99; t₂g (dx²−y²) 1.99; eg 1.05; eg 1.06.", "Ni's moment is 1.89 μB at any instant, as a root mean square along one axis, and 1.85 μB of that lasts rather than being screened. Its d states peak at about −2.3 and +4.4 eV from the middle of the gap. Peaks that lie over 1 eV away are rough, and may merge. A broad band may give none, though it holds many states. The gap is found from a self-energy that is continued from imaginary frequencies, so gaps that differ by under about 0.4 eV may differ only by noise."]}, "run_times": {"this_calculation": ["Quantum ESPRESSO, DFPT@PBEsol linear-response Hubbard U with its ground state (12 atoms, 1 perturbed atom, coarse k- and q-meshes): 15 min on 16 vCPUs (AMD EPYC)."]}}